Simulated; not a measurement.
{"formula": "C10H16N6NiO6", "space_group": "P2_1/c", "property": "band gap", "method": {"name": "HSE06, without phonons or spin–orbit coupling", "program": "dft", "known_error": "In our tests on 44 magnetic insulators of 3d metals, HSE06 missed the measured gap, mostly an edge of absorption, by 0.7 eV on average, and was usually too wide."}, "notes": ["The least direct gap is taken within one spin.", "Excitations within a partly filled d shell can absorb light far below this gap.", "Coordinates of k are in the reciprocal axes of the conventional cell.", "The remaining notes are on the crystal's structure and ground state.", "r²SCAN+rVV10 can choose the wrong magnetic order, or give one to a crystal that really has none."], "caution": "The crystal's structure or ground state is in some doubt; see the notes after the results.", "structure": {"cell": {"a": 5.242, "b": 15.88, "c": 8.907, "beta": 99.46}, "sites": [["Ni", "2a", 0, 0, 0], ["C", "4e", 0.0489, 0.1772, 0.031], ["C", "4e", 0.1257, 0.2382, 0.5206], ["C", "4e", 0.1381, 0.6504, 0.374], ["C", "4e", 0.2683, 0.5455, 0.826], ["C", "4e", 0.4113, 0.6902, 0.2018], ["O", "4e", 0.24, 0.7133, 0.3061], ["O", "4e", 0.3196, 0.5193, 0.6789], ["O", "4e", 0.333, 0.1311, 0.8861], ["N", "4e", 0.1548, 0.115, 0.9622], ["N", "4e", 0.1838, 0.5713, 0.3641], ["N", "4e", 0.1891, 0.1691, 0.5077], ["H", "4e", 0.1262, 0.5963, 0.8148], ["H", "4e", 0.193, 0.0088, 0.3792], ["H", "4e", 0.3247, 0.555, 0.3038], ["H", "4e", 0.304, 0.6556, 0.1059], ["H", "4e", 0.4481, 0.567, 0.8948], ["H", "4e", 0.4462, 0.5593, 0.6475], ["H", "4e", 0.4296, 0.1518, 0.2412], ["H", "4e", 0.485, 0.7491, 0.1643]], "relaxed_in": "r²SCAN+rVV10", "starting_structure": "a measured one from the Crystallography Open Database"}, "values": {"band_gap_eV": 3.05, "gap_type": "indirect, but nearly direct", "valence_top_at": "Γ", "conduction_bottom_at": "zone-boundary point k = (0.5, 0, 0)", "least_direct_gap_eV": 3.07, "least_direct_gap_at": "zone-boundary point k = (0.5, 0, 0)"}, "ground_state": {"method": "r²SCAN+rVV10", "program": "dft", "energy_above_hull_meV_per_atom": 352, "band_gap_eV": 1.48, "magnetic_order": "ferromagnetic", "kind_of_order_is_decided_in_this_method": false}, "notes_on_the_results": {"notes": ["Both edges belong to the majority spin.", "The remaining notes are on the crystal's structure and ground state.", "The magnetic order is undecided, since the lowest states are too close to rank with confidence."]}, "run_times": {"this_property": ["HSE06 single point with band energies (78 atoms, 12 k-points, bands at 6 k-points, spin-polarised): 92 s on 32 vCPUs (Intel Xeon)."]}}